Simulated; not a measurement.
{"formula": "SrSO4", "space_group": "P6_422", "property": "orbital make-up of the electronic states", "method": {"name": "r²SCAN, with Löwdin's projections of the states", "program": "our DFT code", "known_error": "In our tests on 61 crystals, our DFT code and VASP agreed within 0.05 eV on a centre and 1 point on a share nine times in ten, but another choice of orbitals often changes a share by 10 to 60% of itself, and typically moves a centre by 0.1 eV, or by 0.3 for an early metal's d and 0.7 for a metal's p."}, "notes": ["Our DFT code projects the states on free atoms' orbitals, made orthogonal by Löwdin's method, and our own script averages over energy, so counts and shares are approximate.", "A shell's centre is the mean energy of the middle 80% of its filled states, over all its element's atoms, and its marks are the means around their 10% and 90% points. Its count includes its share of the bonds, so a formally empty shell has one too.", "What a shell has below the lowest energy that is counted, as in the 2s bands of N, O and F, is left out, so its count can be short.", "Energies are from the valence-band top, and states are counted down to −12 eV. A shell may have gaps between its marks, so its centre is a mean and needn't be a level. Weight in a distant band can pull a mark far out, and the centre too.", "The shares of the highest filled and the lowest empty state are means over any states that are degenerate with them. Those within 0.3 eV can differ, since a flatter band nearby can outweigh that state.", "The empty d shell of Sr is projected on for the shares, and not for the counts.", "The d shell of Sr is wide enough to take in part of the neighbours' states, so its weight in the filled states can be too high.", "The remaining notes are on the crystal's structure and ground state.", "The gap in r²SCAN is typically 20 to 30% too narrow, by our tests."], "caution": "Some of these results are doubtful; see the notes after them.", "values": {"filled_shells": {"S 3p": {"electrons_per_atom": 1.2, "centre_eV": -5.86, "lower_mark_eV": -6.1, "upper_mark_eV": -4.2}, "O 2p": {"electrons_per_atom": 5.0, "centre_eV": -2.54, "lower_mark_eV": -6.2, "upper_mark_eV": -0.3}}, "shares_within_0.3_eV_of_the_valence_band_top_percent": {"O 2p": 98, "Sr 4d": 1, "the rest": 1}, "shares_within_0.3_eV_of_the_conduction_band_bottom_percent": {"Sr 4d": 17, "O 2p": 2, "the rest": 80}, "shares_of_the_highest_filled_state_percent": {"O 2p": 99, "the rest": 1}, "shares_of_the_lowest_empty_state_percent": {"Sr 4d": 15, "O 2p": 1, "the rest": 84}}, "structure": {"cell": {"a": 7.32, "c": 6.513}, "sites": [["Sr", "3c", 0.5, 0, 0], ["S", "3d", 0.5, 0, 0.5], ["O", "12k", 0.1317, 0.4503, 0.6977]], "relaxed_in": "r²SCAN", "starting_structure": "a guess, made by putting other elements into another crystal's structure, and relaxing or resizing it with learned potentials"}, "ground_state": {"method": "r²SCAN", "program": "our DFT code", "energy_above_hull_meV_per_atom": 21, "magnetic_order": "none"}, "notes_on_the_results": {"notes": ["The rest of the states lies in shells that aren't named, such as most elements' outer s, or in no orbital, as between the atoms. At the conduction-band bottom it is so large that the named shells are a poor description. Most metals' empty p shells aren't projected on, so their neighbours' counts and shares take in part of that weight.", "The remaining notes are on the crystal's structure and ground state.", "The crystal lies 21 meV per atom above another structure of this formula, one built by analogy with a form of SrSeO₄, in space group P2_1/c.", "Another structure of this formula, a measured one (COD 9004483) in space group Pnma, lies 19 meV per atom below the crystal."]}, "run_times": {"this_property": ["Our DFT code, r²SCAN single point with density of states, 2 runs (18 atoms, 4×4×4 k-mesh, 9×9×9 k-mesh for the density of states): 21 to 23 s each on 16 vCPUs (AMD EPYC).", "Of these, the runs added for the analysis of the shells (methods run: r²SCAN) used 6.1 vCPU-minutes.", "Of these, the runs added for the analysis of the band edges (methods run: r²SCAN) used 5.6 vCPU-minutes.", "A calculation may also rest on runs that weren't added for it."]}}